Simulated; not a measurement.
{"molecule": "TiCp2Cl", "what": "The cross section and rate for the ionisation of chlorobis(cyclopentadienyl)titanium by electrons, with its polarisability, in the gas", "formula": "C10H10ClTi", "ligands": {"Cp": "cyclopentadienyl"}, "about": "Each species is calculated as one molecule in vacuum, in its lowest form found. Molecules are chosen to fill series, and some have never been made.", "series": ["The ions of MCp2Cl, in the gas", "The ions of TiClX2, in the gas", "The ions of TiCpₙCl, in the gas", "The ions of TiCp₃₋ₙClₙ, in the gas", "The ions of TiCp2Clₙ, in the gas"], "method": {"structure": "The lowest form found of the neutral, a doublet, from starts that the learned potential OrbMol-v2 proposed. It was relaxed in ωB97X-D3(BJ), in PySCF.", "cross_section": "The binary-encounter-Bethe (BEB) model of Kim and Rudd (Phys. Rev. A 50, 3954), a formula with no fitted constant, on the binding and kinetic energies of Hartree–Fock orbitals from PySCF 2.15.1. Those are in def2-TZVP. The level with the largest share (70%) of the orbital that ωB97X-D3(BJ)'s ion lacks is moved to ωB97M-V's vertical ionisation energy, as is any that lies above that, and the others keep Hartree–Fock's energies, which are often too deep. The rates depend strongly on those levels, so they're rougher than the peak. It's the total over all the ions that a collision gives, but leaves out excitation followed by autoionisation. Orbitals of like energies are listed together. Atoms beyond Ne have that basis uncontracted, and SBKJC core potentials, after Huo and Kim (Chem. Phys. Lett. 319, 576). Ionisation from those cores is left out.", "on_G₀W₀'s_levels": "The same sum, on ωB97X-D3(BJ)'s orbitals in that basis, with their binding energies from PySCF's G₀W₀ (density-fitted, by analytic continuation), and with no level moved. Each estimates a band of the photoelectron spectrum, without spin–orbit coupling, though beyond about 20 eV a real band often breaks up into satellites. Levels that DFT puts deeper than 40 eV only keep DFT's energies, and are marked so. A level's make-up is Löwdin's, in the free atoms' orbitals. Each spin has levels of its own, which only roughly stand for the ion's multiplets.", "dipole_and_polarisability": "ωB97M-V without its VV10 term, in PySCF, with all electrons in x2c-TZVPPall and diffuse functions. The polarisability is the electronic part alone, from the dipole in small static fields."}, "checks_against_measurements": ["On 1 measured peak cross section of a transition metal's compound, BEB on Hartree–Fock's levels is off by 0.30 Å² (2.0%), but that is too few to judge. BEB on G₀W₀'s levels is off by 9.7%.", "The rates, and the cross sections away from the peak, aren't checked.", "On 23 measured first photoelectron bands of transition metals' compounds (mostly closed shells), G₀W₀ is off by a mean of 0.25 eV (2.6%) and at most 0.7 eV, which passes the limit of 5% that was set beforehand. Their deeper levels aren't checked.", "On 16 measured polarisabilities (of hydrides, halides, three metallocenes and OsO4), ωB97M-V is off by a mean of 0.31 Å³ (3.6%), which passes the limit of 6% that was set beforehand, as do its trends. It had no case like this one, so this counts as unchecked."], "vertical_ionisation_energy_eV": {"ωB97M-V": 6.93, "PBE0-D3(BJ)": 6.79, "r²SCAN-D4": 6.64, "B2GP-PLYP-D3(BJ)": 6.4}, "Hartree–Fock_orbitals_[binding_eV,kinetic_eV,electrons]": [[8.5, 34.0, 2], [9.6, 29.5, 2], [9.6, 33.8, 2], [10.0, 31.8, 2], [11.2, 22.0, 2], [11.3, 73.8, 1, "moved to the ionisation energy"], [11.5, 24.5, 2], [12.1, 26.1, 1], [12.4, 54.6, 1], [14.3, 28.4, 2], [14.7, 36.6, 8], [15.4, 34.1, 8], [15.7, 25.2, 2], [19.6, 26.2, 4], [20.5, 35.7, 8], [26.6, 41.1, 8], [27.4, 16.3, 2], [32.3, 38.7, 4], [48.1, 65.8, 1], [49.6, 65.0, 2], [51.1, 65.4, 2], [52.1, 65.6, 1], [79.5, 37.1, 1], [81.4, 37.1, 1], [306.0, 435.9, 20]], "BEB_cross_section_Å²": {"8 eV": 0.0897, "10 eV": 0.674, "12 eV": 2.24, "15 eV": 5.09, "20 eV": 10.8, "30 eV": 19.3, "50 eV": 26.3, "70 eV": 27.8, "100 eV": 27.1, "200 eV": 21.5, "500 eV": 12.6, "1000 eV": 7.65}, "its_peak": {"eV": 74, "Å²": 27.8}, "BEB_rate_coefficient_for_Maxwellian_electrons_m³_per_s": {"kT = 2 eV": {"value": 1.2e-15, "with_the_methods'_highest_and_lowest_ionisation_energies": [1.2e-15, 1.3e-15]}, "kT = 3 eV": {"value": 7.6e-15, "with_the_methods'_highest_and_lowest_ionisation_energies": [7.6e-15, 8e-15]}, "kT = 5 eV": {"value": 4.2e-14, "with_the_methods'_highest_and_lowest_ionisation_energies": [4.2e-14, 4.3e-14]}, "kT = 10 eV": {"value": 2e-13, "with_the_methods'_highest_and_lowest_ionisation_energies": [2e-13, 2e-13]}}, "on_G₀W₀'s_levels": {"G₀W₀_levels_[binding_eV,kinetic_eV,electrons,make-up]": [[7.1, 92.4, 1, "86% Ti 3d"], [8.4, 35.8, 2, "60% C 2p, 31% Cl 3p"], [9.3, 32.2, 2, "88% C 2p"], [9.3, 38.3, 2, "79% C 2p"], [9.6, 35.2, 2, "85% C 2p"], [10.4, 22.8, 2, "88% Cl 3p"], [10.6, 27.5, 2, "65% Cl 3p, 22% C 2p"], [11.1, 29.0, 2, "84% Cl 3p"], [13.2, 34.0, 4, "82% C 2p"], [13.3, 37.1, 6, "78% C 2p"], [14.0, 25.6, 2, "86% C 2p"], [14.0, 34.9, 8, "71% C 2p, 25% H 1s"], [17.8, 26.8, 4, "56% C 2p, 29% H 1s"], [18.2, 36.5, 8, "49% C 2p, 25% C 2s"], [22.7, 42.0, 8, "54% C 2s, 29% C 2p"], [22.8, 16.6, 2, "86% Cl 3s"], [27.2, 39.5, 4, "62% C 2s, 24% C 2p"], [42.5, 65.1, 1, "99% Ti 3p", "DFT's"], [43.8, 64.6, 5, "98% Ti 3p", "DFT's"], [68.8, 36.8, 2, "96% Ti 3s", "DFT's"], [280.0, 435.4, 20, "99% C 1s", "DFT's"]], "BEB_cross_section_Å²": {"8 eV": 0.0598, "10 eV": 0.763, "12 eV": 2.66, "15 eV": 6.4, "20 eV": 13.2, "30 eV": 22.8, "50 eV": 30.3, "70 eV": 31.7, "100 eV": 30.6, "200 eV": 24.0, "500 eV": 14.0, "1000 eV": 8.48}, "its_peak": {"eV": 71, "Å²": 31.7}, "BEB_rate_coefficient_for_Maxwellian_electrons_m³_per_s": {"kT = 2 eV": 1.4e-15, "kT = 3 eV": 9.1e-15, "kT = 5 eV": 5.1e-14, "kT = 10 eV": 2.4e-13}, "agreement": "Its first level, at 7.09 eV, is 2% above ωB97M-V's vertical ionisation energy. Its peak is 14% above that on Hartree–Fock's levels, and its rate at kT = 3 eV is 19% above theirs."}, "in_ωB97M-V": {"dipole_moment_D": 3.6, "mean_polarisability_Å³": 21.8}, "atoms_in_ωB97X-D3(BJ)_Å": "Ti 0.000 0.000 0.000; C 1.568 1.213 1.253; C 0.346 1.933 1.273; C 0.076 2.353 -0.055; C 1.117 1.882 -0.891; C 2.040 1.171 -0.086; H 2.054 0.764 2.117; H -0.268 2.136 2.150; H -0.810 2.889 -0.388; H 1.165 2.002 -1.973; H 2.945 0.673 -0.433; C -1.097 -1.881 0.916; C -0.026 -1.543 1.778; C 1.184 -1.728 1.057; C 0.860 -2.161 -0.254; C -0.552 -2.264 -0.333; H -2.159 -1.808 1.150; H -0.114 -1.195 2.807; H 2.189 -1.557 1.439; H 1.569 -2.387 -1.051; H -1.125 -2.531 -1.219; Cl -1.757 0.327 -1.477", "run_times": ["ωB97X-D3(BJ) relaxations of a neutral species, with its vibrations, and its single points in four functionals and with spin–orbit coupling, and its ions at that structure, its Hartree–Fock orbitals and its dipole in small fields, in PySCF (22 atoms): 2,524 s on 16 vCPUs (AMD EPYC).", "ωB97X-D3(BJ) single points of a neutral and its cation, with the neutral's Hartree–Fock orbitals and G0W0 levels, in PySCF (22 atoms): 735 s on 16 vCPUs (Intel Xeon)."]}